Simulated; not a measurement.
{"material": "amorphous SiO₂/largely crystalline HfO₂ with an oxide layer of 75% Sn and 25% Tc", "family": "dipole layers between amorphous silica and largely crystalline hafnia", "design": {"dopant": "Tc", "codopant": "Sn", "share": 75}, "added_cations_1e14_per_cm2": {"Sn": 5.44, "Tc": 1.81}, "method": "Learned potentials made this structure. NEP89 quenched the two films, and PET-MAD relaxed them, and then, with every mass set to 25 u, melted the middle of the stack at 5000 K, held it at 3200 K for 4.5 ps, cooled it to 1400 K in 9 ps and then to 100 K, and relaxed it. r²SCAN at 500 eV (PAW, Γ point, dipole correction) then relaxed it for up to 12 steps, towards 0.12 eV/Å. Atoms tagged 0 stayed where the potentials put them, and those tagged 2 moved as one body. The undoped stacks' and crystalline oxides' values were calculated beforehand in the DFT code, with the same PAW files. A threshold shift is the vacuum step of a blank, which is the same stack with a layer of HfO₂, less this stack's. In trials with Tc alone, no chain of bonds joined the silica to the hafnia in 8 of 11 cells. The shift of such a cell is that of two separate faces with the oxide between them, and not of a bonded gate stack.", "check_against_measurements": "This method missed its check: for six elements, differences between mean shifts were 0.32 V off, where 0.25 was allowed and predicting no change gives 0.44. That supports a large change's direction, and not its size. The other quantities are unchecked. No measured shift was compared for Sn. No measured shift was compared for Tc.", "limits": "There is no silicon channel, gate metal or fixed charge, and the layer was put at the interface by hand. The potentials have no explicit long-range electrostatics. PET-MAD's energies favour large dipoles more than r²SCAN's do, so it probably exaggerates differences between layers. The slab's free faces can set its gap. The melt's height is fixed by an assumed volume for each oxide, which the added thickness mostly repeats.", "note": "This is one small glass. Its step scatters from glass to glass by 0.6 to 1.2 V, depending on the layer, so only the mean of many is a prediction. A state's shares are as the DFT code divides it among the atoms, and another division would give other shares.", "zero_of_the_shifts": "The blank only adds HfO₂ to HfO₂, which should shift nothing, yet its vacuum step lies 0.26 ± 0.05 V from that of the stack with no layer, for an unknown cause. So the zero of these shifts is unsure by about that much, and those from the blank were mostly more negative than the measured ones.", "threshold_shift_of_all_cells_V": {"mean": 0.016, "standard_error": 0.079, "cells": 110, "mean_from_the_stack_with_no_layer": 0.303}, "r2SCAN": {"vacuum_step_hafnia_less_silica_eV": -1.1, "slab_gap_eV": 0.818, "highest_filled_state_shares": {"Si": 0.0, "O": 0.95, "Hf": 0.05, "Sn": 0.0, "Tc": 0.0}, "lowest_empty_state_shares": {"Si": 0.0, "O": 0.48, "Hf": 0.01, "Sn": 0.01, "Tc": 0.49}, "threshold_shift_V": -0.516, "largest_force_left_eV_per_angstrom": 0.117, "dopants": {"Sn": {"effective_coordination_number": 4.69, "oxygen_bond_angstrom": 2.0, "share_of_its_oxygens_on_Si": 0.22, "share_of_its_oxygens_on_Hf": 0.57}, "Tc": {"effective_coordination_number": 4.13, "oxygen_bond_angstrom": 1.757, "share_of_its_oxygens_on_Si": 0.0, "share_of_its_oxygens_on_Hf": 0.33}}, "Si_O_Si_bridges": 45, "oxygens_on_one_Si": 6, "O_O_bonds": 0}, "structure_from_the_learned_potentials": {"cell_angstrom": [10.5, 10.5, 30.0], "elements": "Si O Si O O O O O O Si O O O O Si Si O Si O Si O O O O Si O Si Si O O Si O O Si Si Si O O O Si O Si O O O Si Si Si Si O O O O O O O O O O O Si Si O O Si O O Si O O O O Hf O O O O O O O O O O O Hf Hf Hf O Hf O O O O O Hf Hf O O Hf O Hf O O O Hf O O O O Hf Hf O O Hf O O O O Hf Hf O O Hf Hf O O Hf O O Hf O O O Hf Hf O O O Hf O Hf O Hf O O O Sn O Sn Tc Tc O Sn O O O O O Sn O O O O Sn O O O O O O Sn", "tags": "111010101100101011100001100001100000100110101101111001101110001000011100111121222112111212221112212122221211222122212111211211122111122112212222111111111111111111111111111", "positions_angstrom": [[6.244, 9.61, 10.677], [9.527, 1.218, 9.799], [2.775, 7.788, 11.754], [9.895, 1.526, 6.127], [6.994, 1.737, 11.466], [2.95, 8.216, 5.405], [3.775, 7.623, 13.019], [3.954, 6.67, 8.829], [9.592, 2.335, 12.005], [0.697, 2.587, 11.777], [7.539, 0.433, 5.358], [5.524, 9.154, 5.33], [1.343, 8.519, 12.032], [8.316, 4.594, 7.77], [7.948, 8.613, 12.893], [4.426, 3.384, 8.652], [4.416, 1.91, 12.55], [7.273, 4.478, 8.983], [1.353, 1.674, 10.602], [0.412, 2.685, 6.67], [1.203, 8.597, 7.316], [1.874, 0.763, 8.294], [1.94, 2.366, 6.253], [7.328, 5.768, 9.973], [1.056, 5.605, 10.883], [10.326, 4.081, 6.105], [7.068, 9.426, 5.8], [8.041, 10.284, 8.399], [0.317, 2.795, 8.298], [5.722, 8.352, 9.815], [3.213, 2.375, 13.57], [9.375, 7.399, 7.35], [2.1, 6.208, 6.899], [9.219, 7.242, 5.733], [4.06, 9.236, 6.059], [2.875, 1.327, 7.104], [1.671, 2.386, 13.006], [3.12, 4.274, 8.324], [8.546, 5.795, 5.408], [8.49, 2.087, 10.807], [7.699, 7.026, 12.938], [1.636, 7.568, 6.126], [9.243, 8.915, 11.942], [5.764, 4.244, 8.299], [7.981, 3.372, 9.96], [5.328, 1.754, 11.227], [8.265, 1.59, 6.235], [4.284, 8.207, 9.109], [10.452, 8.121, 11.283], [4.746, 2.837, 10.158], [6.654, 9.3, 12.196], [0.289, 7.352, 5.2], [3.415, 0.221, 6.06], [10.3, 6.49, 11.413], [3.255, 8.515, 10.366], [9.588, 9.929, 8.064], [7.847, 4.198, 13.263], [7.591, 10.068, 9.905], [8.259, 9.131, 14.378], [7.849, 1.303, 7.814], [10.303, 8.498, 8.113], [2.657, 5.803, 8.374], [1.344, 5.882, 9.318], [7.112, 9.356, 7.432], [8.732, 4.411, 6.226], [4.313, 8.902, 7.61], [8.168, 8.371, 5.198], [0.607, 1.472, 9.194], [4.51, 7.664, 16.567], [0.057, 8.335, 9.69], [4.19, 2.051, 7.75], [7.878, 3.098, 5.734], [0.502, 4.88, 19.552], [0.811, 5.383, 17.454], [9.396, 6.299, 15.302], [2.618, 6.853, 18.131], [0.741, 4.314, 24.801], [0.027, 8.83, 20.131], [4.242, 4.314, 24.801], [0.742, 9.563, 24.801], [9.494, 1.905, 22.792], [2.909, 1.455, 18.886], [0.562, 3.284, 20.758], [7.742, 9.562, 24.8], [6.364, 2.332, 17.427], [6.14, 2.049, 20.726], [8.836, 8.051, 15.932], [4.243, 9.563, 24.801], [9.786, 2.144, 17.156], [5.993, 9.88, 22.981], [5.991, 1.907, 22.792], [9.493, 9.88, 22.98], [7.886, 3.258, 20.74], [6.072, 3.546, 19.063], [9.38, 7.448, 20.723], [2.491, 8.412, 24.372], [4.239, 7.123, 24.739], [7.252, 7.489, 16.855], [9.493, 3.163, 24.374], [0.53, 6.019, 21.111], [4.243, 5.748, 23.271], [7.744, 4.313, 24.802], [7.745, 7.121, 24.742], [4.244, 1.873, 24.748], [6.019, 7.407, 20.64], [2.492, 4.632, 22.983], [4.85, 8.584, 19.603], [4.701, 2.243, 16.596], [9.493, 4.627, 22.979], [5.993, 3.162, 24.374], [9.493, 8.412, 24.372], [7.738, 0.811, 21.186], [0.742, 7.121, 24.745], [4.244, 0.501, 23.276], [2.487, 7.158, 22.787], [9.644, 0.915, 18.926], [0.743, 1.872, 24.747], [2.466, 5.844, 15.352], [5.914, 6.112, 16.726], [7.787, 4.803, 19.436], [2.494, 1.91, 22.793], [3.073, 1.27, 14.733], [9.486, 1.869, 20.693], [2.492, 3.164, 24.376], [2.429, 4.231, 19.29], [9.89, 3.339, 15.61], [2.382, 2.272, 20.707], [5.994, 4.63, 22.983], [5.993, 7.156, 22.789], [4.359, 4.746, 19.611], [3.975, 10.095, 17.179], [9.462, 3.538, 18.668], [7.643, 5.878, 21.125], [7.744, 0.498, 23.274], [0.742, 5.75, 23.271], [4.137, 5.012, 17.408], [4.443, 5.988, 21.091], [7.742, 1.871, 24.743], [0.744, 0.5, 23.274], [7.669, 8.427, 20.6], [7.745, 5.747, 23.272], [9.496, 7.155, 22.789], [5.992, 8.413, 24.371], [2.494, 9.884, 22.984], [4.3, 3.203, 20.867], [2.144, 3.329, 16.528], [7.17, 5.475, 11.916], [1.953, 8.507, 16.002], [2.933, 1.338, 16.687], [3.046, 8.325, 17.238], [2.38, 5.021, 16.815], [5.252, 5.216, 11.859], [0.411, 9.924, 18.588], [5.11, 0.258, 10.612], [9.318, 6.107, 19.138], [0.966, 0.869, 17.052], [2.422, 6.15, 11.607], [2.337, 9.278, 18.763], [4.206, 5.68, 13.429], [3.516, 3.92, 13.971], [5.565, 5.85, 14.84], [7.183, 4.382, 16.693], [0.778, 4.103, 11.236], [4.199, 10.376, 19.276], [8.004, 1.54, 16.698], [0.853, 0.859, 21.103], [5.908, 1.003, 18.945], [6.094, 6.04, 18.972], [4.257, 0.701, 21.113], [9.989, 8.92, 17.193], [8.518, 4.585, 15.053]]}, "structure_after_r2SCAN": {"cell_angstrom": [10.5, 10.5, 30.0], "elements": "Si O Si O O O O O O Si O O O O Si Si O Si O Si O O O O Si O Si Si O O Si O O Si Si Si O O O Si O Si O O O Si Si Si Si O O O O O O O O O O O Si Si O O Si O O Si O O O O Hf O O O O O O O O O O O Hf Hf Hf O Hf O O O O O Hf Hf O O Hf O Hf O O O Hf O O O O Hf Hf O O Hf O O O O Hf Hf O O Hf Hf O O Hf O O Hf O O O Hf Hf O O O Hf O Hf O Hf O O O Sn O Sn Tc Tc O Sn O O O O O Sn O O O O Sn O O O O O O Sn", "tags": "111010101100101011100001100001100000100110101101111001101110001000011100111121222112111212221112212122221211222122212111211211122111122112212222111111111111111111111111111", "positions_angstrom": [[6.204, 9.68, 10.696], [9.574, 1.209, 9.837], [2.767, 7.988, 11.704], [9.895, 1.526, 6.127], [7.051, 1.8, 11.485], [2.95, 8.216, 5.405], [3.828, 7.928, 12.917], [3.954, 6.67, 8.829], [9.656, 2.431, 11.996], [0.768, 2.678, 11.802], [7.539, 0.433, 5.358], [5.524, 9.154, 5.33], [1.327, 8.688, 12.007], [8.316, 4.594, 7.77], [8.008, 8.784, 12.86], [4.426, 3.384, 8.652], [4.534, 2.166, 12.61], [7.277, 4.486, 8.983], [1.406, 1.8, 10.592], [0.412, 2.685, 6.67], [1.203, 8.597, 7.316], [1.874, 0.763, 8.294], [1.94, 2.366, 6.253], [7.342, 5.793, 9.964], [1.114, 5.708, 10.942], [10.326, 4.081, 6.105], [7.068, 9.426, 5.8], [8.041, 10.284, 8.399], [0.317, 2.795, 8.298], [5.657, 8.408, 9.87], [3.289, 2.677, 13.556], [9.375, 7.399, 7.35], [2.1, 6.208, 6.899], [9.219, 7.242, 5.733], [4.06, 9.236, 6.059], [2.875, 1.327, 7.104], [1.763, 2.427, 13.011], [3.12, 4.274, 8.324], [8.546, 5.795, 5.408], [8.551, 2.134, 10.81], [7.814, 7.188, 13.007], [1.636, 7.568, 6.126], [9.233, 9.034, 11.82], [5.764, 4.244, 8.299], [8.018, 3.387, 9.938], [5.383, 1.858, 11.271], [8.265, 1.59, 6.235], [4.259, 8.22, 9.091], [10.465, 8.207, 11.263], [4.767, 2.887, 10.169], [6.652, 9.361, 12.202], [0.289, 7.352, 5.2], [3.415, 0.221, 6.06], [10.338, 6.581, 11.464], [3.169, 8.623, 10.254], [9.588, 9.929, 8.064], [8.025, 4.474, 13.293], [7.535, 10.124, 9.892], [8.398, 9.472, 14.251], [7.849, 1.303, 7.814], [10.303, 8.498, 8.113], [2.657, 5.803, 8.374], [1.375, 5.89, 9.36], [7.112, 9.356, 7.432], [8.732, 4.411, 6.226], [4.313, 8.902, 7.61], [8.168, 8.371, 5.198], [0.641, 1.503, 9.212], [4.822, 8.418, 16.422], [0.093, 8.327, 9.671], [4.19, 2.051, 7.75], [7.878, 3.098, 5.734], [0.696, 5.63, 19.479], [0.943, 6.135, 17.334], [9.678, 6.845, 15.215], [2.767, 7.717, 17.836], [0.956, 5.048, 24.788], [0.299, 9.491, 20.046], [4.457, 5.048, 24.788], [0.957, 10.297, 24.789], [9.709, 2.639, 22.779], [3.153, 2.195, 18.862], [0.888, 3.967, 20.587], [7.957, 10.296, 24.788], [6.554, 3.065, 17.401], [6.365, 2.81, 20.71], [9.131, 8.601, 15.855], [4.458, 10.296, 24.788], [9.98, 2.841, 17.162], [6.208, 10.614, 22.969], [6.206, 2.641, 22.779], [9.708, 10.613, 22.968], [8.117, 3.992, 20.7], [6.298, 4.282, 19.04], [9.605, 8.169, 20.71], [2.706, 9.146, 24.359], [4.454, 7.856, 24.726], [7.534, 8.079, 16.751], [9.708, 3.897, 24.361], [0.714, 6.696, 21.083], [4.458, 6.482, 23.258], [7.959, 5.047, 24.789], [7.96, 7.855, 24.729], [4.459, 2.607, 24.736], [6.262, 8.13, 20.63], [2.707, 5.366, 22.97], [5.067, 9.297, 19.605], [4.882, 3.028, 16.569], [9.708, 5.361, 22.966], [6.208, 3.896, 24.362], [9.708, 9.146, 24.36], [7.947, 1.563, 21.158], [0.957, 7.855, 24.733], [4.459, 1.234, 23.263], [2.702, 7.892, 22.775], [9.873, 1.587, 18.936], [0.958, 2.606, 24.734], [2.754, 6.421, 15.311], [6.133, 6.748, 16.631], [8.005, 5.548, 19.402], [2.709, 2.644, 22.781], [3.268, 1.716, 14.84], [9.706, 2.584, 20.675], [2.707, 3.898, 24.363], [2.644, 5.288, 19.02], [10.136, 3.969, 15.58], [2.607, 2.872, 20.738], [6.209, 5.364, 22.971], [6.208, 7.89, 22.777], [4.593, 5.514, 19.555], [4.325, 10.857, 17.151], [9.666, 4.265, 18.629], [7.867, 6.608, 21.098], [7.959, 1.232, 23.261], [0.957, 6.483, 23.259], [4.377, 5.81, 17.372], [4.681, 6.715, 21.059], [7.957, 2.605, 24.731], [0.959, 1.234, 23.262], [7.906, 9.158, 20.569], [7.96, 6.481, 23.259], [9.711, 7.889, 22.777], [6.207, 9.147, 24.359], [2.708, 10.618, 22.972], [4.443, 3.949, 20.772], [2.373, 4.059, 16.557], [7.235, 5.666, 11.924], [2.369, 9.422, 15.725], [3.143, 2.065, 16.737], [3.368, 9.153, 17.021], [2.564, 5.743, 16.862], [5.323, 5.442, 11.942], [0.62, 10.584, 18.49], [5.09, 0.348, 10.722], [9.524, 6.86, 19.092], [1.168, 1.608, 17.066], [2.454, 6.342, 11.638], [2.588, 10.066, 18.587], [4.237, 6.019, 13.456], [3.427, 4.269, 13.844], [5.639, 6.32, 14.808], [7.412, 5.049, 16.638], [0.881, 4.22, 11.368], [4.432, 11.081, 19.258], [8.196, 2.232, 16.733], [1.052, 1.549, 21.119], [6.104, 1.753, 18.949], [6.327, 6.779, 18.922], [4.425, 1.419, 21.094], [10.308, 9.561, 17.052], [8.742, 5.164, 14.967]]}, "run_times": ["melt and quench of 2 cells with the learned potential PET-MAD, 64 runs (171 atoms): 4,347 to 7,940 s each on 4 vCPUs (AMD EPYC).", "r²SCAN relaxation, 126 runs (171 atoms): 133 to 1,594 s each on 16 vCPUs (AMD EPYC, Intel Xeon).", "HSE06 single point, 4 runs (171 atoms): 742 to 1,314 s each on 16 vCPUs (AMD EPYC)."]}